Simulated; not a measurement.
{"formula": "LaSnF7", "space_group": "P2_1", "property": "Raman spectrum", "method": {"name": "harmonic modes at Γ, from force constants, Born charges and Raman tensors by perturbation theory in r²SCAN, with Placzek's formula for a powder's areas at 532 nm and 300 K, off resonance", "program": "The DFT code, with our own scripts for the modes, their symmetries and their areas", "known_error": "In our tests on 40 insulators, half of 110 measured Raman lines were met within 1.4%, and nine in ten within 7%; the line of largest area was the one that is measured strongest in 8 of 10 crystals (whose spectra we took from memory), and no efficiency was set against a measured one."}, "notes": ["Strongest means of largest area. Widths aren't calculated, and a narrow line may stand taller.", "Only a few kinds of bond are examined in naming a mode's motion, so it may also stretch others.", "Stability away from Γ wasn't calculated.", "The values leave out spin–orbit coupling.", "The remaining notes are on the crystal's structure and ground state.", "The gap of a halide in r²SCAN is typically 25 to 35% too narrow, by our tests."], "caution": "Some of these results are doubtful; see the notes after them.", "structure": {"cell": {"a": 6.29, "b": 5.808, "c": 8.459, "beta": 102.05}, "sites": [["La", "2a", 0.1621, 0, 0.1884], ["Sn", "2a", 0.3073, 0.0106, 0.7228], ["F", "2a", 0.0609, 0.7977, 0.7123], ["F", "2a", 0.0643, 0.6709, 0.0305], ["F", "2a", 0.1113, 0.2795, 0.7077], ["F", "2a", 0.2613, 0.001, 0.4861], ["F", "2a", 0.3588, 0.021, 0.9607], ["F", "2a", 0.4524, 0.729, 0.2739], ["F", "2a", 0.4781, 0.258, 0.2609]], "relaxed_in": "r²SCAN", "starting_structure": "a guess, made by putting other elements into another crystal's structure, and relaxing or resizing it with learned potentials"}, "values": {"lines_allowed_by_symmetry": 51, "strongest_line_cm-1": 619, "strongest_line_percent_of_area": 35, "strongest_line_efficiency_1e-9_per_cm_per_sr": 29, "total_efficiency_1e-9_per_cm_per_sr": 82, "lines": [{"frequency_cm-1": 37, "symmetry": "A", "area_percent_of_strongest": null, "kinetic_energy_and_motion": "F 95%; turns SnF₆ groups"}, {"frequency_cm-1": 43, "symmetry": "B", "area_percent_of_strongest": null, "kinetic_energy_and_motion": "F 97%; turns SnF₆ groups"}, {"frequency_cm-1": 61, "symmetry": "A", "area_percent_of_strongest": 3, "kinetic_energy_and_motion": "Sn 36%, La 33%, F 31%; shifts SnF₆ groups"}, {"frequency_cm-1": 64, "symmetry": "B", "area_percent_of_strongest": "<1", "kinetic_energy_and_motion": "F 60%, Sn 32%; shifts SnF₆ groups"}, {"frequency_cm-1": 72, "symmetry": "B", "area_percent_of_strongest": "<1", "kinetic_energy_and_motion": "F 83%; turns SnF₆ groups"}, {"frequency_cm-1": 74, "symmetry": "A", "area_percent_of_strongest": 9, "kinetic_energy_and_motion": "F 81%, La 16%"}, {"frequency_cm-1": 102, "symmetry": "A", "area_percent_of_strongest": 5, "kinetic_energy_and_motion": "F 61%, Sn 22%, La 17%"}, {"frequency_cm-1": 108, "symmetry": "A", "area_percent_of_strongest": 3, "kinetic_energy_and_motion": "F 62%, Sn 20%, La 18%"}, {"frequency_cm-1": 124, "symmetry": "A", "area_percent_of_strongest": "<1", "kinetic_energy_and_motion": "F 93%; turns SnF₆ groups"}, {"frequency_cm-1": 125, "symmetry": "B", "area_percent_of_strongest": "<1", "kinetic_energy_and_motion": "F 81%"}, {"frequency_cm-1": 131, "symmetry": "A", "area_percent_of_strongest": 3, "kinetic_energy_and_motion": "F 89%"}, {"frequency_cm-1": 133, "symmetry": "B", "area_percent_of_strongest": 3, "kinetic_energy_and_motion": "F 55%, La 43%"}, {"frequency_cm-1": 137, "symmetry": "A", "area_percent_of_strongest": 4, "kinetic_energy_and_motion": "F 57%, La 33%"}, {"frequency_cm-1": 144, "symmetry": "B", "area_percent_of_strongest": "<1", "kinetic_energy_and_motion": "F 81%, La 17%"}, {"frequency_cm-1": 145, "symmetry": "A", "area_percent_of_strongest": 1, "kinetic_energy_and_motion": "F 67%, La 27%"}, {"frequency_cm-1": 147, "symmetry": "B", "area_percent_of_strongest": "<1", "kinetic_energy_and_motion": "F 46%, La 38%, Sn 16%"}, {"frequency_cm-1": 149, "symmetry": "A", "area_percent_of_strongest": 2, "kinetic_energy_and_motion": "F 80%, La 19%; bends SnF₆ groups"}, {"frequency_cm-1": 152, "symmetry": "B", "area_percent_of_strongest": "<1", "kinetic_energy_and_motion": "F 92%"}, {"frequency_cm-1": 166, "symmetry": "B", "area_percent_of_strongest": "<1", "kinetic_energy_and_motion": "F 71%, La 28%"}, {"frequency_cm-1": 170, "symmetry": "B", "area_percent_of_strongest": "<1", "kinetic_energy_and_motion": "F 93%; bends SnF₆ groups"}, {"frequency_cm-1": 174, "symmetry": "A", "area_percent_of_strongest": 2, "kinetic_energy_and_motion": "F 85%; bends SnF₆ groups"}, {"frequency_cm-1": 183, "symmetry": "A", "area_percent_of_strongest": 5, "kinetic_energy_and_motion": "F 85%; bends SnF₆ groups"}, {"frequency_cm-1": 185, "symmetry": "B", "area_percent_of_strongest": 2, "kinetic_energy_and_motion": "F 79%, La 21%; bends SnF₆ groups"}, {"frequency_cm-1": 195, "symmetry": "A", "area_percent_of_strongest": 5, "kinetic_energy_and_motion": "F 73%, La 26%"}, {"frequency_cm-1": 211, "symmetry": "B", "area_percent_of_strongest": 4, "kinetic_energy_and_motion": "F 91%"}, {"frequency_cm-1": 224, "symmetry": "A", "area_percent_of_strongest": 4, "kinetic_energy_and_motion": "F 98%; bends SnF₆ groups"}, {"frequency_cm-1": 235, "symmetry": "A", "area_percent_of_strongest": 2, "kinetic_energy_and_motion": "F 69%, Sn 26%; bends SnF₆ groups"}, {"frequency_cm-1": 235, "symmetry": "B", "area_percent_of_strongest": 1, "kinetic_energy_and_motion": "F 83%, Sn 16%; bends SnF₆ groups"}, {"frequency_cm-1": 239, "symmetry": "B", "area_percent_of_strongest": 3, "kinetic_energy_and_motion": "F 81%; bends SnF₆ groups"}, {"frequency_cm-1": 246, "symmetry": "B", "area_percent_of_strongest": "<1", "kinetic_energy_and_motion": "F 57%, Sn 30%; bends SnF₆ groups"}, {"frequency_cm-1": 247, "symmetry": "A", "area_percent_of_strongest": 2, "kinetic_energy_and_motion": "F 78%; bends SnF₆ groups"}, {"frequency_cm-1": 256, "symmetry": "B", "area_percent_of_strongest": 1, "kinetic_energy_and_motion": "F 77%, Sn 19%; bends SnF₆ groups"}, {"frequency_cm-1": 265, "symmetry": "A", "area_percent_of_strongest": 9, "kinetic_energy_and_motion": "F 95%; bends SnF₆ groups"}, {"frequency_cm-1": 265, "symmetry": "B", "area_percent_of_strongest": 4, "kinetic_energy_and_motion": "F 76%; bends SnF₆ groups"}, {"frequency_cm-1": 271, "symmetry": "A", "area_percent_of_strongest": 4, "kinetic_energy_and_motion": "F 63%, Sn 24%; bends SnF₆ groups"}, {"frequency_cm-1": 276, "symmetry": "B", "area_percent_of_strongest": 1, "kinetic_energy_and_motion": "F 87%; bends SnF₆ groups"}, {"frequency_cm-1": 299, "symmetry": "A", "area_percent_of_strongest": 2, "kinetic_energy_and_motion": "F 64%, Sn 19%, La 17%; bends SnF₆ groups"}, {"frequency_cm-1": 341, "symmetry": "A", "area_percent_of_strongest": 4, "kinetic_energy_and_motion": "F 95%; stretches La–F"}, {"frequency_cm-1": 391, "symmetry": "B", "area_percent_of_strongest": "<1", "kinetic_energy_and_motion": "F 96%; stretches La–F"}, {"frequency_cm-1": 453, "symmetry": "A", "area_percent_of_strongest": 21, "kinetic_energy_and_motion": "F 100%; stretches Sn–F antisymmetrically"}, {"frequency_cm-1": 463, "symmetry": "B", "area_percent_of_strongest": 38, "kinetic_energy_and_motion": "F 100%; stretches Sn–F antisymmetrically"}, {"frequency_cm-1": 466, "symmetry": "A", "area_percent_of_strongest": 9, "kinetic_energy_and_motion": "F 100%; stretches Sn–F antisymmetrically"}, {"frequency_cm-1": 532, "symmetry": "B", "area_percent_of_strongest": 2, "kinetic_energy_and_motion": "F 83%, Sn 17%; stretches Sn–F antisymmetrically"}, {"frequency_cm-1": 532, "symmetry": "A", "area_percent_of_strongest": 2, "kinetic_energy_and_motion": "F 83%, Sn 17%; stretches Sn–F antisymmetrically"}, {"frequency_cm-1": 541, "symmetry": "B", "area_percent_of_strongest": 1, "kinetic_energy_and_motion": "F 88%; stretches Sn–F antisymmetrically"}, {"frequency_cm-1": 548, "symmetry": "A", "area_percent_of_strongest": 5, "kinetic_energy_and_motion": "F 83%, Sn 17%; stretches Sn–F antisymmetrically"}, {"frequency_cm-1": 548, "symmetry": "B", "area_percent_of_strongest": 2, "kinetic_energy_and_motion": "F 83%, Sn 17%; stretches Sn–F antisymmetrically"}, {"frequency_cm-1": 553, "symmetry": "A", "area_percent_of_strongest": 5, "kinetic_energy_and_motion": "F 80%, Sn 20%; stretches Sn–F antisymmetrically"}, {"frequency_cm-1": 569, "symmetry": "B", "area_percent_of_strongest": "<1", "kinetic_energy_and_motion": "F 94%; stretches Sn–F antisymmetrically"}, {"frequency_cm-1": 605, "symmetry": "B", "area_percent_of_strongest": 1, "kinetic_energy_and_motion": "F 100%; stretches Sn–F symmetrically"}, {"frequency_cm-1": 619, "symmetry": "A", "area_percent_of_strongest": 100, "kinetic_energy_and_motion": "F 99%; stretches Sn–F symmetrically"}], "optical_modes_by_where_symmetry_allows_them": {"Raman and infrared": "26A + 25B"}, "mean_electronic_permittivity": 2.16}, "ground_state": {"method": "r²SCAN", "program": "dft", "energy_above_hull_meV_per_atom": 6, "magnetic_order": "none"}, "notes_on_the_results": {"notes": ["Its lines under 50 cm⁻¹ aren't counted among the strongest, in the shares or in the efficiencies. They lie close to the laser's own line, and their areas go nearly as the inverse square of an unsure frequency. As calculated, and in percent of the strongest line above 50 cm⁻¹, those areas are 5 at 37 and under 1 at 43 cm⁻¹.", "In the vibration at 619 cm⁻¹, with the largest move of an atom taken as 0.1 Å, the first-order changes of length include +0.06 to +0.10 Å for Sn–F (1.96 to 1.98 Å long) and −0.10 to 0.00 Å for La–F (2.31 to 2.50 Å long, and changing most at 2.41).", "For the three strongest lines above 50 cm⁻¹, the sites with at least 15% of the kinetic energy are: F6 (25%) and F4 (24%) in the A line at 619 cm⁻¹; F3 (29%), F7 (28%), F1 (22%) and F6 (21%) in the B line at 463 cm⁻¹; F7 (29%), F5 (25%), F3 (24%) and F4 (22%) in the A line at 453 cm⁻¹. An element's sites are numbered in the structure's order.", "Polar modes are given at their transverse frequencies, with only the Raman area that is scattered within about 15 cm⁻¹ of those. Their longitudinal and oblique waves scatter at other frequencies, up to 629 cm⁻¹, and are left out of the lines, the total and the shares.", "The remaining notes are on the crystal's structure and ground state.", "The crystal lies 6 meV per atom above another structure of this formula, one from the Materials Project in space group P2_1/c."]}, "run_times": {"this_property": ["r²SCAN DFPT Γ-point phonons, permittivity and Born charges with their ground state (18 atoms, 36 k-points, further k-points of its own for the field's response): 45 s on 16 vCPUs (AMD EPYC).", "r²SCAN DFPT Raman tensors and χ⁽²⁾ with their ground state (18 atoms, 18 k-points, 36-point k-mesh for the density and further k-points of its own for the field's response): 47 s on 16 vCPUs (AMD EPYC).", "Together these used 25 vCPU-minutes."]}}